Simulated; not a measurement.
{"series": "Crystals of M(C5H5)2Cl2 (C5H5 is c1cc[cH-]c1)", "what_changes": "the metal M, or the crystal's form", "about": "These values are gathered from the members' own records, and the series may have further members that aren't given here. A pair of members is compared in the methods that have both. The methods disagree on it if two put it in opposite orders, each by more than any stated margin, and it's otherwise too close to tell if one is within that margin. Signs are counted likewise. A percentage is null where the mean size is within the margin. Agreement between methods doesn't show that they're right.", "quantities": [{"quantity": "the static energy of sublimation, in kJ/mol", "methods_and_checks": ["Plane-wave PAW DFT in VASP 6.6.1, at 520 eV, without spin–orbit coupling. rev-vdW-DF2 relaxed the crystal, with its cell and in its starting symmetry unless a mode at Γ proved clearly unstable, and the free molecule. r²SCAN-D4, r²SCAN+rVV10 and, in all but the dearest crystals, PBE0-D4 are single points on those structures. The compound is taken to stay this crystal and to evaporate whole: melting, other crystal forms, the loss of a ligand and decomposition weren't calculated, so a value doesn't show that it can be sublimed. In a check against measurements, rev-vdW-DF2 met our marks for enthalpies and temperatures, but missed our mark for changes between like compounds. They're mostly halides, carbonyls, cyclopentadienyls and β-diketonates, with no amide or alkoxide. Some vibrations, single points and gases' shapes were redone after its first scores. On 69 measured crystals the enthalpy's mean error was 13% in rev-vdW-DF2, 13% in r²SCAN-D4, 19% in r²SCAN+rVV10 and 11% in PBE0-D4, with biases of +8%, +3%, +17% and +3%. Part of that is the measurements', as two of one compound differ by 13% on average, in the 39 that have several. In rev-vdW-DF2 the change between 92 like pairs was off by 14 kJ/mol (81% of its mean size), with the right sign in 40 of the 53 changes of 10 kJ/mol or more. On 29, the kelvins at which a measured pressure is reached were off by 8%, 12%, 8% and 12%, in that order of methods, and the pressures by a mean 1.0, 1.6, 1.0 and 1.7 powers of ten. For the 16 metal-organics, hypothetical packings included, log10 of the calculated pressure over the measured one averaged +1.2, +1.9, +0.1 and +2.4, and 9 M(acac)3's entropies of sublimation were 12 to 20% too high, which r²SCAN+rVV10's high enthalpies offset. Hypothetical packings were off by 24% in 25 enthalpies and 15% in 6 temperatures, in rev-vdW-DF2. The worst temperature, ZrBr4's, was off by -44%."], "members": [{"member": "Ti(C5H5)2Cl2 in P-1, hypothetical, packed as its analogue in COD 2003328", "rev-vdW-DF2": 118.3, "r²SCAN-D4": 104.3, "r²SCAN+rVV10": 120.5, "PBE0-D4": 106.7}, {"member": "Zr(C5H5)2Cl2 in P-1, COD 2003328", "rev-vdW-DF2": 114.4, "r²SCAN-D4": 98.5, "r²SCAN+rVV10": 116.1, "PBE0-D4": 101.3}, {"member": "Hf(C5H5)2Cl2 in P-1, hypothetical, packed as its analogue in COD 2003328", "rev-vdW-DF2": 113.6, "r²SCAN-D4": 97.0, "r²SCAN+rVV10": 114.9, "PBE0-D4": 100.3}], "agreement": {"margin": 2.0, "all methods": {"on_each_member's_sign": {"agree": 3, "disagree": 0}, "on_each_pair's_order": {"agree": 2, "disagree": 0, "too_close_to_tell": 1}}, "r²SCAN-D4 against rev-vdW-DF2": {"on_each_member's_sign": {"agree": 3, "disagree": 0}, "on_each_pair's_order": {"agree": 2, "disagree": 0, "too_close_to_tell": 1}, "mean_difference": -15.5, "mean_absolute_difference_as_percent_of_the_mean_size": 13.4, "mean_absolute_difference_in_changes_between_members_as_percent_of_their_mean_size": 55.3}, "r²SCAN+rVV10 against rev-vdW-DF2": {"on_each_member's_sign": {"agree": 3, "disagree": 0}, "on_each_pair's_order": {"agree": 2, "disagree": 0, "too_close_to_tell": 1}, "mean_difference": 1.73, "mean_absolute_difference_as_percent_of_the_mean_size": 1.5, "mean_absolute_difference_in_changes_between_members_as_percent_of_their_mean_size": 19.1}, "PBE0-D4 against rev-vdW-DF2": {"on_each_member's_sign": {"agree": 3, "disagree": 0}, "on_each_pair's_order": {"agree": 2, "disagree": 0, "too_close_to_tell": 1}, "mean_difference": -12.7, "mean_absolute_difference_as_percent_of_the_mean_size": 11.0, "mean_absolute_difference_in_changes_between_members_as_percent_of_their_mean_size": 36.2}}}, {"quantity": "the temperature at which the crystal's vapour pressure is 133 Pa, in K", "methods_and_checks": ["Plane-wave PAW DFT in VASP 6.6.1, at 520 eV, without spin–orbit coupling. rev-vdW-DF2 relaxed the crystal, with its cell and in its starting symmetry unless a mode at Γ proved clearly unstable, and the free molecule. r²SCAN-D4, r²SCAN+rVV10 and, in all but the dearest crystals, PBE0-D4 are single points on those structures. The compound is taken to stay this crystal and to evaporate whole: melting, other crystal forms, the loss of a ligand and decomposition weren't calculated, so a value doesn't show that it can be sublimed. Every method shares rev-vdW-DF2's harmonic vibrations. The crystal has no thermal expansion or disorder, which overstates the entropy of sublimation and the pressure. The gas is ideal, with one conformer and any mirror image. Above its melting point the real pressure is the liquid's, which is lower. In a check against measurements, rev-vdW-DF2 met our marks for enthalpies and temperatures, but missed our mark for changes between like compounds. They're mostly halides, carbonyls, cyclopentadienyls and β-diketonates, with no amide or alkoxide. Some vibrations, single points and gases' shapes were redone after its first scores. On 69 measured crystals the enthalpy's mean error was 13% in rev-vdW-DF2, 13% in r²SCAN-D4, 19% in r²SCAN+rVV10 and 11% in PBE0-D4, with biases of +8%, +3%, +17% and +3%. Part of that is the measurements', as two of one compound differ by 13% on average, in the 39 that have several. In rev-vdW-DF2 the change between 92 like pairs was off by 14 kJ/mol (81% of its mean size), with the right sign in 40 of the 53 changes of 10 kJ/mol or more. On 29, the kelvins at which a measured pressure is reached were off by 8%, 12%, 8% and 12%, in that order of methods, and the pressures by a mean 1.0, 1.6, 1.0 and 1.7 powers of ten. For the 16 metal-organics, hypothetical packings included, log10 of the calculated pressure over the measured one averaged +1.2, +1.9, +0.1 and +2.4, and 9 M(acac)3's entropies of sublimation were 12 to 20% too high, which r²SCAN+rVV10's high enthalpies offset. Hypothetical packings were off by 24% in 25 enthalpies and 15% in 6 temperatures, in rev-vdW-DF2. The worst temperature, ZrBr4's, was off by -44%."], "members": [{"member": "Ti(C5H5)2Cl2 in P-1, hypothetical, packed as its analogue in COD 2003328", "rev-vdW-DF2": 443.0, "r²SCAN-D4": 388.0, "r²SCAN+rVV10": 452.0, "PBE0-D4": 397.0}, {"member": "Zr(C5H5)2Cl2 in P-1, COD 2003328", "rev-vdW-DF2": 421.0, "r²SCAN-D4": 359.0, "r²SCAN+rVV10": 427.0, "PBE0-D4": 369.0}, {"member": "Hf(C5H5)2Cl2 in P-1, hypothetical, packed as its analogue in COD 2003328", "rev-vdW-DF2": 420.0, "r²SCAN-D4": 354.0, "r²SCAN+rVV10": 425.0, "PBE0-D4": 367.0}], "agreement": {"margin": 5.0, "all methods": {"on_each_member's_sign": {"agree": 3, "disagree": 0}, "on_each_pair's_order": {"agree": 2, "disagree": 0, "too_close_to_tell": 1}}, "r²SCAN-D4 against rev-vdW-DF2": {"on_each_member's_sign": {"agree": 3, "disagree": 0}, "on_each_pair's_order": {"agree": 2, "disagree": 0, "too_close_to_tell": 1}, "mean_difference": -61.0, "mean_absolute_difference_as_percent_of_the_mean_size": 14.3, "mean_absolute_difference_in_changes_between_members_as_percent_of_their_mean_size": 47.8}, "r²SCAN+rVV10 against rev-vdW-DF2": {"on_each_member's_sign": {"agree": 3, "disagree": 0}, "on_each_pair's_order": {"agree": 2, "disagree": 0, "too_close_to_tell": 1}, "mean_difference": 6.67, "mean_absolute_difference_as_percent_of_the_mean_size": 1.6, "mean_absolute_difference_in_changes_between_members_as_percent_of_their_mean_size": 17.4}, "PBE0-D4 against rev-vdW-DF2": {"on_each_member's_sign": {"agree": 3, "disagree": 0}, "on_each_pair's_order": {"agree": 2, "disagree": 0, "too_close_to_tell": 1}, "mean_difference": -50.3, "mean_absolute_difference_as_percent_of_the_mean_size": 11.8, "mean_absolute_difference_in_changes_between_members_as_percent_of_their_mean_size": 30.4}}}]}